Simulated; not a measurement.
{"formula": "KAmSiSe4", "space_group": "P2_1", "property": "effective masses", "method": {"name": "r²SCAN+rVV10 without spin–orbit coupling or phonons, as the bare bands' conductivity masses, averaged over each edge's carriers at 300 K", "program": "The DFT code and BoltzTraP2 26.3.1", "known_error": "We have no test on magnets or on bands as narrow as its electrons', whose masses depend strongly on the functional, and whose real carriers often hop as small polarons."}, "notes": ["A carrier's mass is the harmonic mean over directions.", "The distance to the next band is the least at one k-point, among the states within 0.1 eV of the edge.", "A density-of-states mass is that of one band with both spins which would hold as many carriers.", "The moments are held in their order, which a real crystal may have lost at 300 K. Another order, even of nearly the same energy, can halve or double a heavy mass.", "Values are capped at 50 mₑ. A heavier mass is only rough, and the interpolation's noise can make it far too light.", "In reality an actinide's 5f bands are much changed by spin–orbit coupling and by correlation, which are left out, so the figures for any edge that is made of them are only a rough guide.", "Coordinates of k are in the reciprocal axes of the conventional cell.", "The remaining notes are on the crystal's structure and ground state.", "Nearly all the compounds of Am from which the hull is built are copies of like elements' compounds, so a missing competing phase is likelier than usual.", "A partly filled 5f shell has several states in r²SCAN, and a calculation can end in one that is up to 0.1 eV per atom above the lowest, with another gap and another ranking of the magnetic orders. In our tests against measurement, r²SCAN bound trivalent americium too weakly, by about 0.8 eV for each Am atom, and tetravalent by 0.4. So it can make americium divalent where it really isn't.", "The ground state's moments on americium are the spins alone, without the orbital moments that spin–orbit coupling brings. In trivalent americium, the usual kind, the orbital moment cancels the spin, so americium may really have no moment.", "r²SCAN puts the filled 5f levels of americium too high and the empty ones too low, so the real gap may be much wider than r²SCAN's.", "The ground state's two gaps alone don't show whether spin–orbit coupling has inverted the bands.", "r²SCAN+rVV10 can choose the wrong magnetic order, or give one to a crystal that really has none."], "caution": "Some of these results are doubtful; see the notes after them.", "structure": {"cell": {"a": 6.765, "b": 6.986, "c": 8.773, "beta": 107.82}, "sites": [["K", "2a", 0.2422, 0, 0.4374], ["Am", "2a", 0.2639, 0.0221, 0.9436], ["Si", "2a", 0.2861, 0.4735, 0.1827], ["Se", "2a", 0.0801, 0.4237, 0.9276], ["Se", "2a", 0.0907, 0.4665, 0.3488], ["Se", "2a", 0.4686, 0.7392, 0.7683], ["Se", "2a", 0.4774, 0.7459, 0.2139]], "relaxed_in": "r²SCAN+rVV10", "starting_structure": "a guess, made by putting other elements into another crystal's structure, with its cell estimated from like compounds, by learned potentials and a fit to DFT's volumes"}, "values": {"electron_mass_mₑ": 6.4, "electron_masses_by_direction_mₑ": {"at 3° from [101]": 4.1, "at 18° from [10−1]": 8.0, "along b": 10}, "electron_density_of_states_mass_mₑ": 4.8, "effective_density_of_conduction_states_at_300_K_per_cm3": 2.6e+20, "conduction_bottom_at": "near k = (0, 0.19, 0.5)", "distance_to_the_next_conduction_band_of_its_spin_eV": 0.0, "distance_to_the_conduction_bottom_of_the_other_spin_eV": 2.46, "hole_mass_mₑ": 2.5, "hole_masses_by_direction_mₑ": {"along b": 0.93, "along a": 10, "normal to the ab plane": "over 50"}, "hole_density_of_states_mass_mₑ": 4.4, "effective_density_of_valence_states_at_300_K_per_cm3": 2.3e+20, "valence_top_at": "near k = (0.1, 0, 0.07)", "distance_to_the_next_valence_band_of_its_spin_eV": 0.01, "distance_to_the_valence_top_of_the_other_spin_eV": 0.39}, "ground_state": {"method": "r²SCAN+rVV10", "program": "dft", "energy_above_hull_meV_per_atom": 0, "magnetic_order": "ferromagnetic", "kind_of_order_is_decided_in_this_method": false}, "notes_on_the_results": {"notes": ["Holes, whose edge lies at a point near k = (0.1, 0, 0.07): 0.93 mₑ along b, 10.2 along a and 190 normal to the ab plane, with a harmonic mean of 2.53. Their density-of-states mass, that of one band with both spins which would hold as many carriers as all their valleys do, is 4.43 mₑ. At the edge's own wavevector, the next band of its spin lies 0.07 eV lower. Among the states within 0.1 eV of the edge, that vertical distance falls to about 0.01 eV. The other spin's edge lies about 0.39 eV lower.", "HSE06 puts the valence top at Γ, so the holes' masses may differ from these.", "The gap of these bands, 0.25 eV, is well under HSE06's, 1.51, so their edges may be other states than the real ones, or have other shapes.", "The remaining notes are on the crystal's structure and ground state.", "The magnetic order is undecided, since the lowest states are too close to rank with confidence.", "The gap depends on the order: in r²SCAN+rVV10 and on the same k-points, another state, with opposed spins and no net moment, has a gap that is 0.05 eV wider."]}, "run_times": {"this_property": ["r²SCAN+rVV10 single point with band energies, 7 runs (14 atoms, 120 k-points, spin-polarised): from 58 s (bands at 19 k-points) to 8.0 min (bands at 278 k-points) on 16 vCPUs, summing to 30 min.", "BoltzTraP2, band interpolation and Boltzmann transport (14 atoms, 9 bands, 561 irreducible k-points): 26 s on 4 vCPUs (AMD EPYC).", "Together these used 8.0 vCPU-hours."]}}